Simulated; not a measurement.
{"formula": "Rh2CuB", "space_group": "Cmcm", "property": "plasma frequency and Fermi velocity", "method": {"name": "r²SCAN", "program": "The DFT code and BoltzTraP2 26.3.1", "known_error": "In our tests on 28 metals, its plasma frequencies missed the measured ones by 13% in the median and were mostly too high, most of all in the magnets Fe and FeSn, at 1.7 and 2.6 times the measured."}, "notes": ["BoltzTraP2 interpolated the bands from 987 irreducible k-points. The sums over the Fermi surface are at 300 K, without spin–orbit coupling. The plasma frequency is Drude's, unscreened. All electrons are taken to have one mean free path λ, which isn't calculated. Correlations that make electrons heavier are left out."], "structure": {"cell": {"a": 2.871, "b": 11.455, "c": 5.616}, "sites": [["Rh", "8f", 0, 0.1476, 0.0053], ["Cu", "4c", 0, 0.4991, 0.25], ["B", "4c", 0, 0.2919, 0.25]], "relaxed_in": "r²SCAN", "starting_structure": "a calculated one from the Alexandria database"}, "values": {"plasma_frequency_eV": 4.62, "rms_fermi_velocity_1e5_m_per_s": 3.74, "resistivity_times_mean_free_path_1e-16_ohm_m2": 9.7, "lowest_plasma_frequency_eV": 3.43, "highest_plasma_frequency_eV": 5.53, "resistivity_times_mean_free_path_along_best_axis_1e-16_ohm_m2": 7.02, "resistivity_times_mean_free_path_along_worst_axis_1e-16_ohm_m2": 13.8}, "ground_state": {"method": "r²SCAN", "program": "dft", "energy_above_hull_meV_per_atom": 0, "magnetic_order": "none"}, "notes_on_the_results": {"notes": ["The plasma frequency is 5.53 eV along a, 4.66 along c and 3.43 along b, with a root mean square of 4.62. On their own k-mesh, these sums have 0.67 states per eV and atom at the Fermi level.", "The resistivity times λ is 7.02 × 10⁻¹⁶ Ω m² along a, 10.6 along c and 13.8 along b, with a harmonic mean of 9.70."]}, "run_times": {"this_property": ["r²SCAN single point with band energies (8 atoms, 540 k-points, bands at 159 k-points): 27 s on 4 vCPUs (AMD EPYC).", "r²SCAN single point with band energies, 4 runs (8 atoms, 540 k-points): from 8 s (bands at 382 k-points) to 14 s (bands at 987 k-points) on 16 vCPUs (AMD EPYC), summing to 43 s.", "BoltzTraP2, band interpolation and Boltzmann transport, 3 runs (8 atoms, 9 bands): from 5 s (159 irreducible k-points) to 11 s (987 irreducible k-points) on 4 vCPUs (AMD EPYC), summing to 22 s.", "Together these used 15 vCPU-minutes."]}}